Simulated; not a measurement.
{"formula": "Li3PaU2Se6", "space_group": "C2/m", "property": "Bader charges", "method": {"name": "r²SCAN, with Bader's analysis of the density", "program": "our DFT code", "known_error": "In our tests on over 100 crystals, our DFT code's and VASP's mean charges of an element differed by 0.01 e in the median, and by about 0.3 e at most, in perchlorates, where our DFT code's match a calculation with all the electrons."}, "notes": ["A Bader charge is not an oxidation state: in a salt it's usually smaller, and in an alloy it also counts how the atoms share the space.", "Our own script averages the atoms' charges, and gives any maximum of the density on a bond between two like atoms of a non-metal or metalloid to those atoms.", "Electrons between the atoms, as in an electride, count as an atom's unless the density has a maximum there.", "The values leave out spin–orbit coupling.", "The remaining notes are on the crystal's structure and ground state.", "Few compounds of Pa have been made, so a missing competing phase is likelier than usual.", "A partly filled 5f shell has several states in r²SCAN, and a calculation can end in one that is up to 0.1 eV per atom above the lowest, with another gap and another ranking of the magnetic orders.", "The ground state's moments on protactinium and uranium are the spins alone, without the orbital moments that spin–orbit coupling brings. The real moments on protactinium and uranium, and their order, may be quite different, or they may vanish.", "r²SCAN puts the filled 5f levels of protactinium and uranium too high and the empty ones too low, which can close a gap.", "r²SCAN can give a metal moments that are too large, or that the real one lacks, and can choose the wrong order."], "values": {"mean_charges_e": {"Li": 0.91, "Pa": 1.91, "U": 1.73, "Se": -1.35}, "mean_basin_volumes_Å3": {"Li": 4.1, "Pa": 22.1, "U": 22.4, "Se": 34.6}}, "structure": {"cell": {"a": 7.046, "b": 12.209, "c": 7.069, "beta": 109.42}, "sites": [["Li", "2a", 0, 0, 0], ["Li", "4g", 0, 0.3331, 0], ["Pa", "2d", 0, 0.5, 0.5], ["U", "4h", 0, 0.167, 0.5], ["Se", "4i", 0.2578, 0, 0.7607], ["Se", "8j", 0.2481, 0.1643, 0.2377]], "relaxed_in": "r²SCAN", "starting_structure": "a calculated one from the Alexandria database"}, "ground_state": {"method": "r²SCAN", "program": "our DFT code", "energy_above_hull_meV_per_atom": 25, "magnetic_order": "antiferromagnetic"}, "run_times": {"this_property": ["Our DFT code, r²SCAN single point with Bader charges (24 atoms, 144 k-points, spin-polarised): 32 min on 16 vCPUs (Intel Xeon)."]}}